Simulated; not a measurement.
{"formula": "NaSn2SbBr8", "space_group": "P2/m", "property": "spin–orbit splittings at the band edges", "method": {"name": "r²SCAN with spin–orbit coupling", "program": "dft", "known_error": "In our tests on 11 semiconductors with no atom heavier than tellurium, r²SCAN's split-off energies were typically 5% under the measured ones (in Carrier and Wei, arXiv:cond-mat/0403409), while its gaps are usually too narrow, and its spin splittings have had only one test against measurement (Sakano et al., arXiv:1205.3005)."}, "notes": ["The bands, and so the gap, were made self-consistent with spin–orbit coupling, with no atom moved.", "The crystal has an inversion, which with time reversal keeps every level twofold, so no band's spins are split.", "Coordinates of k are in the reciprocal axes of the conventional cell.", "The remaining notes are on the crystal's structure and ground state.", "The gap of a halide in r²SCAN+rVV10 is typically 25 to 35% too narrow, by our tests.", "With spin–orbit coupling a gap in r²SCAN+rVV10 is usually too narrow, so it needn't be nearer the real one than the gap without."], "structure": {"cell": {"a": 6.662, "b": 8.427, "c": 7.078, "beta": 91.3}, "sites": [["Na", "1a", 0, 0, 0], ["Sn", "2l", 0.5, 0.2473, 0.5], ["Sb", "1b", 0, 0.5, 0], ["Br", "2m", 0.2583, 0, 0.6504], ["Br", "2n", 0.2246, 0.5, 0.6707], ["Br", "4o", 0.2478, 0.2572, 0.1478]], "relaxed_in": "r²SCAN+rVV10", "starting_structure": "a calculated one from the Alexandria database"}, "values": {"r²SCAN_gap_without_the_coupling_eV": 1.7, "r²SCAN_gap_with_the_coupling_eV": 1.55, "valence_top_at": "zone-boundary point k = (0, 0.5, 0)", "conduction_bottom_at": "zone-boundary point k = (0.5, 0.5, 0)", "valence_spin_splitting_meV": 0, "valence_spin_splitting_coefficient_α_eV_Å": 0, "conduction_spin_splitting_meV": 0, "conduction_spin_splitting_coefficient_α_eV_Å": 0}, "ground_state": {"method": "r²SCAN+rVV10", "program": "dft", "energy_above_hull_meV_per_atom": 42, "magnetic_order": "none"}, "notes_on_the_results": {"notes": ["Without the coupling, neither edge is a threefold level that lies clear of the other bands, so no split-off energy is given."]}, "run_times": {"this_property": ["r²SCAN single point, 2 runs (12 atoms): 8 s (24 k-points) and 21 s (96 k-points) on 4 vCPUs (Intel Xeon).", "r²SCAN single point with band energies, 2 runs (12 atoms, 24 k-points): 10 s (bands at 76 k-points) and 11 s (bands at 57 k-points) on 16 vCPUs (Intel Xeon).", "r²SCAN single point with band energies, 2 runs (12 atoms, 24 k-points): 9 s (bands at 11 k-points) and 14 s (bands at 23 k-points) on 4 vCPUs (Intel Xeon).", "r²SCAN+SOC single point with band energies (12 atoms, 24 k-points, with a search for the band edges over many further k-points): 19 s on 16 vCPUs (Intel Xeon).", "Together these used 14 vCPU-minutes."]}}